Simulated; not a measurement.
{"formula": "AgBiBr4", "space_group": "P2/m", "property": "refractive index and optical absorption", "method": {"name": "r²SCAN+rVV10 by independent particles, moved to HSE06's gap, without excitons, local fields, phonons or spin–orbit coupling", "program": "dft", "known_error": "In our tests on 54 crystals with direct gaps over 1.2 eV, it missed the refractive index measured below the gap by 3% on average, while Abbe numbers were about a quarter too high, and absorption near the edge was often only half the measured."}, "notes": ["Local fields would lower the index and the absorption most for light polarised perpendicular to its layers. In our tests on four layered semiconductors, that index less the one within the layers was 0.2 to 0.6 too high, so a large birefringence may be half the real one, and a small one many times too small or of the wrong sign. If p, d or f levels of Bi form a band edge, spin–orbit coupling mixes them, which can brighten a weak or forbidden transition, though not one that parity forbids, and can shrink the spread between polarisations.", "The onsets share the error of HSE06's gap. In our tests on 56 compounds of Tl, Pb or Bi, HSE06 without spin–orbit coupling missed the measured gap by 0.5 eV on average, and was usually too wide.", "Coordinates of k are in the reciprocal axes of the conventional cell.", "The remaining notes are on the crystal's structure and ground state.", "r²SCAN+rVV10 puts Cu's and Ag's filled d levels too high, so such a compound's gap is typically 1 to 2 eV too narrow, and can close.", "With spin–orbit coupling a gap in r²SCAN+rVV10 is usually too narrow, so it needn't be nearer the real one than the gap without."], "caution": "Some of these results are doubtful; see the notes after them.", "values": {"refractive_index_at_long_wavelengths": 2.23, "electronic_permittivity": 4.98, "refractive_index_at_589_nm": 2.35, "refractive_index_at_589_nm_by_polarisation": {"at 40° from a": 2.29, "along b": 2.37, "at 19° from c": 2.39}, "birefringence_at_long_wavelengths": 0.074, "birefringence_at_589_nm": 0.102, "abbe_number": null, "onset_of_direct_absorption_at_1_per_μm_eV": 3.04, "onset_above_band_gap_eV": 0.63, "onset_of_direct_absorption_at_10_per_μm_eV": 3.77, "direct_absorption_at_589_nm_per_μm": 0, "efficiency_of_an_ideal_solar_cell_0.5_μm_thick_by_direct_absorption_percent": 6.2}, "structure": {"cell": {"a": 6.743, "b": 4.128, "c": 7.175, "beta": 111.14}, "sites": [["Ag", "1a", 0, 0, 0], ["Bi", "1f", 0, 0.5, 0.5], ["Br", "2m", 0.2732, 0, 0.7449], ["Br", "2n", 0.2419, 0.5, 0.2474]], "relaxed_in": "r²SCAN+rVV10", "starting_structure": "a calculated one from the Alexandria database"}, "ground_state": {"method": "r²SCAN+rVV10", "program": "dft", "energy_above_hull_meV_per_atom": 16, "magnetic_order": "none"}, "notes_on_the_results": {"notes": ["Every transition is moved up by 0.74 eV, which makes the least direct gap 2.48 eV, as in HSE06. The band gap in HSE06 is 2.42 eV, and without phonons nothing is absorbed between the two.", "The transition across r²SCAN+rVV10's least direct gap, at the zone-boundary point k = (0, 0, 0.5), is forbidden or nearly so: its Kane energy 2|p|²/m is under 0.01 eV. The first transition at that point whose mean Kane energy is 1 eV or more lies 1.50 eV higher.", "Direct absorption that is under 1 per μm, but can still matter in a thick piece, begins at the least direct gap of 2.48 eV.", "Some polarisation reaches 1 per μm at 2.56 eV, but from 2.83 to 3.02 eV none does, and only at 3.28 eV do they all. The first polarisation lies along b and the last along b, 0° apart. In between, the strongest absorption falls back to 0.48 per μm, at 2.97 eV.", "Up to 9 eV, the mean ε₂, smoothed by 0.1 eV, has peaks of 10 at 5.2 eV and 3.7 at 7.9 eV.", "The mean index rises by 0.1222 from 656 to 486 nm, for an Abbe number of 11.1, which doesn't count, since the crystal absorbs at or near those wavelengths.", "Sunlight (AM1.5G) offers 7.3 mA/cm² above the band gap of 2.42 eV, of which a film 500 nm thick on a mirror, with no reflection at its front, absorbs 3.2 by direct transitions. With only the radiative loss of a perfect absorber with that gap, a film's efficiency would be 6.2%.", "Spin–orbit coupling, which is left out, narrows the least direct gap by 0.62 eV, and may move the onsets by as much. The absorption at 589 nm could then be much stronger. A solar cell's efficiency could be far from this one.", "A weaker band lies below the main absorption, and the onset at 1 per μm may be either's."]}, "run_times": {"this_property": ["HSE06 single point with band energies (6 atoms, 54 k-points, bands at 7 k-points): 11 s on 16 vCPUs (Intel Xeon).", "r²SCAN+rVV10 single point with independent-particle optics (6 atoms, 96 k-points, 48-point k-mesh for the optics, 65 bands, k·p interpolation between the k-points): 45 s on 4 vCPUs (Intel Xeon).", "r²SCAN+rVV10 single point with independent-particle optics (6 atoms, 96 k-points, 1 k-point for the optics, 13 empty bands): 23 s on 4 vCPUs (Intel Xeon).", "Together these used 7.5 vCPU-minutes."]}}